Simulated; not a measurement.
{"formula": "Cu4TeSe2S", "space_group": "I-4", "property": "Bader charges", "method": {"name": "r²SCAN, with Bader's analysis of the density", "program": "our DFT code", "known_error": "In our tests on over 100 crystals, our DFT code's and VASP's mean charges of an element differed by 0.01 e in the median, and by about 0.3 e at most, in perchlorates, where our DFT code's match a calculation with all the electrons."}, "notes": ["Sites are numbered by element in the order of the structure's list, and are given only where an element's atoms differ by 0.05 e or more.", "A Bader charge is not an oxidation state: in a salt it's usually smaller, and in an alloy it also counts how the atoms share the space.", "Our own script averages the atoms' charges, and gives any maximum of the density on a bond between two like atoms of a non-metal or metalloid to those atoms.", "Electrons between the atoms, as in an electride, count as an atom's unless the density has a maximum there.", "The values leave out spin–orbit coupling."], "structure": {"cell": {"a": 5.45, "c": 10.995}, "sites": [["Cu", "8g", 0.2256, 0.2465, 0.6369], ["Te", "2a", 0, 0, 0], ["Se", "2b", 0, 0, 0.5], ["Se", "2c", 0, 0.5, 0.25], ["S", "2d", 0, 0.5, 0.75]], "relaxed_in": "r²SCAN", "starting_structure": "a calculated one from the Alexandria database"}, "values": {"mean_charges_e": {"Cu": 0.46, "Te": -0.07, "Se": -0.52, "S": -0.74}, "charges_of_unlike_sites_e": {"Se1": -0.49, "Se2": -0.55}, "mean_basin_volumes_Å3": {"Cu": 14.2, "Te": 31.5, "Se": 26.1, "S": 22.8}}, "ground_state": {"method": "r²SCAN", "program": "our DFT code", "energy_above_hull_meV_per_atom": 17, "magnetic_order": "none"}, "run_times": {"this_property": ["Our DFT code, r²SCAN single point with Bader charges (8 atoms, 600 k-points): 39 s on 4 vCPUs (AMD EPYC)."]}}